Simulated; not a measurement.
{"formula": "MgZr2Sn", "space_group": "I4/mmm", "property": "electric field gradients and quadrupole couplings", "method": {"name": "r²SCAN", "program": "dft", "known_error": "In our tests on 74 crystals, 83 quadrupole couplings of various elements lay typically 10% from the measured ones, and within 25% four times in five, though small ones can be far off."}, "notes": ["The gradients are for atoms at rest. Vzz is the tensor's principal value of largest size. A coupling is the size of eQVzz/h, for the isotope's tabulated quadrupole moment Q (Stone, IAEA, INDC(NDS)-0833, 2021).", "Spin–orbit coupling is left out, which can move the gradients at and beside Sn. In our tests it moved some heavy elements' by next to nothing, and Bi's in Bi₂Se₃ by over half."], "caution": "Some of these results are doubtful; see the notes after them.", "values": {"sites": {"Mg": {"Vzz_1e21_V_per_m2": -2.73, "asymmetry": 0.0, "Vzz_axis": "along c", "isotope": "25Mg", "quadrupole_coupling_size_MHz": 13.1, "highest_NQR_line_MHz": 3.94}, "Zr": {"Vzz_1e21_V_per_m2": 4.63, "asymmetry": 0.0, "isotope": "91Zr", "quadrupole_coupling_size_MHz": 19.7, "highest_NQR_line_MHz": 5.91}, "Sn": {"Vzz_1e21_V_per_m2": -6.53, "asymmetry": 0.0}}}, "structure": {"cell": {"a": 4.363, "c": 9.109}, "sites": [["Mg", "2a", 0, 0, 0], ["Zr", "4d", 0, 0.5, 0.25], ["Sn", "2b", 0, 0, 0.5]], "relaxed_in": "r²SCAN", "starting_structure": "a calculated one from the Alexandria database"}, "ground_state": {"method": "r²SCAN", "program": "dft", "energy_above_hull_meV_per_atom": 66, "magnetic_order": "none"}, "notes_on_the_results": {"notes": ["At Zr and Sn, a coarser mesh of k-points may change the gradient by up to a quarter, or by 0.04 × 10²¹ V/m² where it is small."]}, "run_times": {"this_property": ["r²SCAN single point with electric field gradients (4 atoms, 11,664 k-points): 13 s on 16 vCPUs (AMD EPYC).", "r²SCAN single point with electric field gradients (4 atoms, 4,800 k-points): 21 s on 4 vCPUs (AMD EPYC).", "Together these used 4.9 vCPU-minutes."]}}